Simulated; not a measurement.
{"formula": "Sc5As4Te", "space_group": "Immm", "property": "vacancy", "of": {"defect": "Te vacancy", "charge": 0}, "method": {"name": "r²SCAN supercell, relaxed in a fixed cell", "program": "dft", "known_error": "In 25 pure metals the vacancy's energy was 0.3 eV from the measured one on average and up to 1.1 eV off; no alloy or metallic compound was checked, and of magnetic compounds only two oxides, whose O vacancies were 0.3 and 0.9 eV too high."}, "notes": ["It is in a supercell of 50 atoms that repeats every 9.6 Å.", "In the compound the chemical potential of Te is at most its element's, and wherever it is lower, the vacancy costs less by as much.", "The values leave out spin–orbit coupling."], "caution": "Some of these results are doubtful; see the notes after them.", "values": {"formation_energy_with_its_atom_put_in_its_element_eV": 3.2, "the_same_with_no_atom_moved_eV": 3.36, "element_as": "trigonal Te (space group P3_121)", "change_of_net_moment_muB": 0.0}, "structure": {"cell": {"a": 3.915, "b": 5.574, "c": 19.673}, "sites": [["Sc", "2a", 0, 0, 0], ["Sc", "4i", 0, 0, 0.1982], ["Sc", "4i", 0, 0, 0.3873], ["As", "4j", 0.5, 0, 0.0997], ["As", "4j", 0.5, 0, 0.2963], ["Te", "2d", 0.5, 0, 0.5]], "relaxed_in": "r²SCAN", "starting_structure": "a calculated one from the Alexandria database"}, "ground_state": {"method": "r²SCAN", "program": "dft", "energy_above_hull_meV_per_atom": 31, "magnetic_order": "none"}, "notes_on_the_results": {"notes": ["The energy with no atom moved is rough, since it adds the gain by relaxing as found on the relaxation's coarser k-points.", "Relaxing moves the nearest atoms: 6 Sc by 0.03 to 0.17 Å inwards.", "The final run's finer k-points raised the vacancy's energy by 0.08 eV, which is included. A learned potential (PET-OMat) gave DFT its first guess, and found no other low minimum by pushing the atoms around this vacancy."]}, "run_times": {"this_property": ["The learned potential PET-OMat, relaxations of a supercell with a vacancy (49 atoms, 1 defect position): 21 s on 16 vCPUs (Intel Xeon).", "r²SCAN relaxation in a fixed cell, 2 runs (18 k-points, 4 steps): 31 s (49 atoms) and 39 s (50 atoms) on 16 vCPUs (AMD EPYC).", "r²SCAN single point, 4 runs (49 atoms): from 27 s (18 k-points) to 3.1 min (144 k-points) on 16 vCPUs (AMD EPYC), summing to 5.8 min.", "r²SCAN single point, 2 runs (10 atoms): 53 s (90 k-points) and 97 s (720 k-points) on 4 vCPUs (Intel Xeon).", "Together these used 2.1 vCPU-hours.", "Its runs, timed or not, include those on the perfect crystal, but not any shared ones behind its element's energy."]}}